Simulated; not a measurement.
{"formula": "Mg6CuGa", "space_group": "I4/mmm", "property": "electric field gradients and quadrupole couplings", "method": {"name": "r²SCAN", "program": "dft", "known_error": "In our tests on 74 crystals, 83 quadrupole couplings of various elements lay typically 10% from the measured ones, and within 25% four times in five, though small ones can be far off."}, "notes": ["The gradients are for atoms at rest. Vzz is the tensor's principal value of largest size. A coupling is the size of eQVzz/h, for the isotope's tabulated quadrupole moment Q (Stone, IAEA, INDC(NDS)-0833, 2021). A site's number counts its element's sites in the structure's order."], "caution": "Some of these results are doubtful; see the notes after them.", "structure": {"cell": {"a": 4.459, "c": 15.824}, "sites": [["Mg", "4e", 0, 0, 0.2487], ["Mg", "8g", 0, 0.5, 0.1065], ["Cu", "2a", 0, 0, 0], ["Ga", "2b", 0, 0, 0.5]], "relaxed_in": "r²SCAN", "starting_structure": "a calculated one from the Alexandria database"}, "values": {"sites": {"Mg1": {"Vzz_1e21_V_per_m2": 0.08, "asymmetry": 0.0, "isotope": "25Mg", "quadrupole_coupling_size_MHz": 0.367, "highest_NQR_line_MHz": 0.11}, "Mg2": {"Vzz_1e21_V_per_m2": 0.23, "asymmetry": 0.91, "isotope": "25Mg", "quadrupole_coupling_size_MHz": 1.1, "highest_NQR_line_MHz": 0.296}, "Cu": {"Vzz_1e21_V_per_m2": 0.55, "asymmetry": 0.0, "Vzz_axis": "along c", "isotope": "63Cu", "quadrupole_coupling_size_MHz": 2.92, "highest_NQR_line_MHz": 1.46}, "Ga": {"Vzz_1e21_V_per_m2": -0.42, "asymmetry": 0.0, "isotope": "69Ga", "quadrupole_coupling_size_MHz": 1.74, "highest_NQR_line_MHz": 0.87}}}, "ground_state": {"method": "r²SCAN", "program": "dft", "energy_above_hull_meV_per_atom": 71, "magnetic_order": "none"}, "notes_on_the_results": {"notes": ["By Löwdin's projections, Cu's d orbitals hold 9.84 electrons, and dxy + dx²−y² − (dxz + dyz)/2 − dz² is 0.00, with z along the axis of Vzz. These counts move charge from anions to cations, so they compare only between sites with like neighbours, and to about 0.03 electron. A positive imbalance makes Vzz more positive, but uneven p orbitals, which aren't counted, often outweigh it.", "At Mg1, Mg2 and Ga, a coarser mesh of k-points may change the gradient by up to a quarter, or by 0.04 × 10²¹ V/m² where it is small.", "Where the asymmetry is near 1, Vzz's sign and axis say little."]}, "run_times": {"this_property": ["r²SCAN single point with electric field gradients (8 atoms, 2,700 k-points): 13 s on 16 vCPUs (AMD EPYC).", "r²SCAN single point with electric field gradients (8 atoms, 1,200 k-points): 16 s on 4 vCPUs (AMD EPYC).", "r²SCAN single point (8 atoms, 576 k-points): 12 s on 4 vCPUs (AMD EPYC).", "Together these used 5.3 vCPU-minutes."]}}